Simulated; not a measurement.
{"formula": "Gd3Pt4", "space_group": "R-3", "property": "Bader charges", "method": {"name": "r²SCAN, with Bader's analysis of the density", "program": "our DFT code", "known_error": "In our tests on over 100 crystals, our DFT code's and VASP's mean charges of an element differed by 0.01 e in the median, and by about 0.3 e at most, in perchlorates, where our DFT code's match a calculation with all the electrons."}, "notes": ["Sites are numbered by element in the order of the structure's list, and are given only where an element's atoms differ by 0.05 e or more.", "A Bader charge is not an oxidation state: in a salt it's usually smaller, and in an alloy it also counts how the atoms share the space.", "Our own script averages the atoms' charges, and gives any maximum of the density on a bond between two like atoms of a non-metal or metalloid to those atoms.", "Electrons between the atoms, as in an electride, count as an atom's unless the density has a maximum there.", "The values leave out spin–orbit coupling.", "The remaining notes are on the crystal's structure and ground state.", "r²SCAN can choose the wrong magnetic order in a metal."], "caution": "The crystal's structure or ground state is in some doubt; see the notes after the results.", "values": {"mean_charges_e": {"Gd": 1.65, "Pt": -1.24}, "charges_of_unlike_sites_e": {"Pt1": -1.22, "Pt2": -1.09, "Pt3": -1.27}, "mean_basin_volumes_Å3": {"Gd": 16.1, "Pt": 24.7}}, "structure": {"cell": {"a": 13.338, "c": 5.723}, "sites": [["Gd", "18f", 0.0424, 0.2094, 0.239], ["Pt", "3a", 0, 0, 0], ["Pt", "3b", 0, 0, 0.5], ["Pt", "18f", 0.0548, 0.2747, 0.7212]], "relaxed_in": "r²SCAN", "starting_structure": "a calculated one from the Open Quantum Materials Database"}, "ground_state": {"method": "r²SCAN", "program": "our DFT code", "energy_above_hull_meV_per_atom": 6, "magnetic_order": "ferromagnetic", "kind_of_order_is_decided_in_this_method": false}, "notes_on_the_results": {"notes": ["The remaining notes are on the crystal's structure and ground state.", "The magnetic order is undecided, since the lowest states are too close to rank with confidence."]}, "run_times": {"this_property": ["Our DFT code, r²SCAN single point with Bader charges (14 atoms, 320 k-points, spin-polarised): 94 s on 16 vCPUs (AMD EPYC)."]}}